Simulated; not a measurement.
{"title": "On fluorinated α-Al₂O₃(0001), with 10.2 F per nm², one Al atom takes 2 OiPr in exchange for the surface's halide", "sort": "ligand exchange", "process": "A model of a step in thermal atomic layer etching. Materials and reagents are varied systematically, so this pair needn't be a known or workable etch.", "surface": "fluorinated α-Al₂O₃(0001), with 10.2 F per nm². The reacting atom is one of the top Al atoms, chosen for its bonds to F. As prepared it has 2 O and 2 F as neighbours, of which 1 F is terminal. But the starting surface here is a rebuilt form that a search found, 0.97 eV below the prepared one in r²SCAN+rVV10, in which the Al atom has moved 5.5 Å and has 3 F and 3 O as neighbours.", "notation": "Each energy is that of its equation's right side less the left, so it's negative where energy is released. What isn't in square brackets is a gas. OiPr is isopropoxide.", "series": [{"series": "On fluorides and fluorinated surfaces, a metal atom takes 2 OiPr in exchange for the surface's halide", "what_changes": "the surface", "here": "fluorinated α-Al₂O₃(0001), with 10.2 F per nm²"}, {"series": "On fluorinated α-Al₂O₃(0001), with 10.2 F per nm², one Al atom takes 2 of an anionic ligand in exchange for the surface's halide", "what_changes": "the ligand", "here": "OiPr"}, {"series": "On fluorinated α-Al₂O₃(0001), with 10.2 F per nm², one Al atom takes one OiPr after another", "what_changes": "their number", "here": 2}], "method": {"slab": "The slab was cut from the bulk crystal, with 4 Al–O₃–Al layers, of which the lowest is held. Some of the top layer's O were each exchanged for two F, at places that were sought with the learned potential PET-MAD and ranked in r²SCAN+rVV10. Its back has the same ending, which is held too. For this record DFT relaxed all but the 42 held atoms of the slab's 154 (Al₅₆O₇₀F₂₈), in a periodic cell of 12.58 by 12.58 Å at 120° (1.37 nm²) that is 30 Å high.", "dft": "Plane-wave PAW DFT in our DFT code, with a cutoff of 570 eV (around which the plane waves fade out), the Γ point alone, Gaussian smearing of 0.02 eV and a dipole correction. Each gas is one molecule in a box, at the same cutoff. Structures were converged on r²SCAN+rVV10's own forces, to 0.03 eV/Å unless a doubt says otherwise, by our optimiser, in which a learned potential only chooses the next point. Each energy is then a single point with a search for lower electronic states, magnetic ones included. The values in HSE06-D3(BJ), rev-vdW-DF2, RPBE and ωB97M-V are such single points on r²SCAN+rVV10's structures, and not those methods' own minima or saddles. RPBE has no dispersion term, so can put a state that dispersion binds, as it does a large adsorbed molecule, far too high.", "search": "Each changed surface was searched with the potential PET-MAD-S 1.6, learned from r²SCAN without spin, with D3(BJ) added, in 432 to 672 relaxations from random starts, short hot dynamics, ligands placed anew and hops of anions. Only forms in which every ligand is whole and bonded to the reacting atom, and no other metal atom has moved by over 1.6 Å, were counted. Those counts include a deeper search, from new starts and with more moves of anions, for the starting surface, the surface with 1 OiPr on its Al atom and 1 F fewer, the surface with 2 OiPr on its Al atom and 2 F fewer and the surface without its Al atom and 3 F. The prepared surface stays the start unless DFT puts another form over 0.1 eV lower. A further search began from a form of the state before that DFT had relaxed. The vacancy was also searched without the limit on moves, which found nothing over 0.1 eV below the given form. More starts were then made from these states' forms and their relatives' (with other ligands, or more or fewer, on this slab or a like one), and most were first relaxed and ranked with a second learned potential. Such a start led DFT to the given form of [the starting surface], [the surface with 1 OiPr on its Al atom and 1 F fewer], [the surface with 2 OiPr on its Al atom and 2 F fewer] and [the surface without its Al atom and 3 F]. This record's counts and times leave out that ranking, and the starts that weren't kept. Molecules' shapes and spins were searched with the learned potential OrbMol-v2. DFT relaxed the lowest one or few of each, and its own lowest is given. A lower form may exist."}, "known_errors": ["This sort missed our check against the temperatures at which chlorosilanes and TiCl₄ begin to etch fluoride powders, which tests only an order. Over 17 cases, the energy of an atom's whole removal from one flat face in r²SCAN+rVV10 put 28 of 38 like pairs (74%) in the measured order, where the mark was 75% and chance gives 50%. Those cases rest on seven slabs, and no other ligand or sort of surface was tested.", "A search with twice the effort and another seed led DFT to a form of one of the changed surfaces over 0.1 eV lower in 11 of 46 repeated cases (by up to 1.33 eV). Those repeats were made without any deeper search. On halides, slabs with 1.5 to 2.1 times the atoms changed 12 cases' energies by 0.076 eV on average (2.1% of their mean size), and by at most 0.22. VASP, on the same structures and where it found the same total moments, changed 26 cases' energies by 0.035 eV on average (1.3% of their mean size), and by at most 0.18. A finer k-mesh changed 24 cases' energies by 0.007 eV on average (0.2% of their mean size), and by at most 0.08.", "With two or more ligands on the atom, one search alone can miss a far lower form. ", "Molecules and crystals passed our check of the changes between like cases, against measured or tabulated enthalpies, which include the vibrations that these energies lack. r²SCAN+rVV10's mean errors, with their shares of the enthalpies' mean size, were 0.17 eV (5%) for 19 sublimations of halides, 0.10 eV (9%) for 13 gaseous dimers and adducts, 0.31 eV (33%) for 9 gas reactions that each exchange two to four F for Cl (half of it from InF₃ alone) and 0.33 eV (35%) for 4 reactions that form gaseous acetylacetonates. In the first two groups its values mostly lie above the enthalpies. On r²SCAN+rVV10's structures the four shares were 4, 8, 50 and 52% in HSE06-D3(BJ); 11, 10, 39 and 46% in rev-vdW-DF2; 43, 42, 41 and 53% in RPBE; 4, 5, 35 and 24% in ωB97M-V.", "Energies are electronic ones, extrapolated to no smearing, with no zero-point, thermal or entropy terms and no spin–orbit coupling. They hold for this slab and coverage, and the slab's size wasn't varied for this case.", "These are differences between minima. No barrier was calculated, nor any decomposition of the ligands, and each gas is the one written molecule, though some would condense or form larger ones."], "values": [{"quantity": "energy to take up the last ligand from its acid", "definition": "[the surface with 1 OiPr on its Al atom and 1 F fewer] + iPrOH → [the surface with 2 OiPr on its Al atom and 2 F fewer] + HF", "eV": {"r²SCAN+rVV10": -0.36, "HSE06-D3(BJ)": -0.45, "rev-vdW-DF2": -0.34, "RPBE": 0.32, "ωB97M-V": -0.45}, "agreement": "The 4 methods with dispersion agree on the sign, and span 0.11 eV, or 31% of r²SCAN+rVV10's value. RPBE, without dispersion, has the opposite sign to r²SCAN+rVV10."}, {"quantity": "energy for the atom to leave with its ligands", "definition": "[the surface with 2 OiPr on its Al atom and 2 F fewer] → [the surface without its Al atom and 3 F] + AlF(OiPr)₂", "eV": {"r²SCAN+rVV10": 6.41, "HSE06-D3(BJ)": 6.37, "rev-vdW-DF2": 5.75, "RPBE": 3.74, "ωB97M-V": 6.38}, "agreement": "The 4 methods with dispersion agree on the sign, and span 0.66 eV, or 10% of r²SCAN+rVV10's value. RPBE, without dispersion, has the same sign as r²SCAN+rVV10."}, {"quantity": "energy for the atom to leave as its plain halide", "definition": "[the starting surface] → [the surface without its Al atom and 3 F] + AlF₃", "eV": {"r²SCAN+rVV10": 4.46, "HSE06-D3(BJ)": 4.29, "rev-vdW-DF2": 3.89, "RPBE": 2.86, "ωB97M-V": 4.3}, "agreement": "The 4 methods with dispersion agree on the sign, and span 0.57 eV, or 13% of r²SCAN+rVV10's value. RPBE, without dispersion, has the same sign as r²SCAN+rVV10."}, {"quantity": "energy of the whole removal from this site", "definition": "[the starting surface] + 2 iPrOH → [the surface without its Al atom and 3 F] + AlF(OiPr)₂ + 2 HF", "eV": {"r²SCAN+rVV10": 5.41, "HSE06-D3(BJ)": 5.18, "rev-vdW-DF2": 4.81, "RPBE": 3.99, "ωB97M-V": 5.21}, "agreement": "The 4 methods with dispersion agree on the sign, and span 0.60 eV, or 11% of r²SCAN+rVV10's value. RPBE, without dispersion, has the same sign as r²SCAN+rVV10."}], "states": {"about": "All of these are r²SCAN+rVV10's, unless a key names another method. An atom's number is its place in the cell, and a bonded neighbour is any atom within about 1.3 times the sum of the covalent radii. A slab's gap and edges are those of the whole thin slab at its k-points, surface states and underside included, so they aren't the material's own. Where a molecule has no bound empty level, its LUMO is a state of its box. The dipole is the whole cell's, and is positive where its positive end is on top. Numbers differ from state to state. Positions are those of the reacting atom, its ligands and their bonded neighbours, or of the atoms around a vacancy, with the vacuum along +z.", "each": [{"state": "the starting surface", "formula": "Al₅₆O₇₀F₂₈", "other_starts_relaxed_by_dft_lie_higher_by_eV": [0.2, 0.27, 0.4, 0.97], "bonded_neighbours_Å": {"Al144": "F136 1.73, F149 1.85, F150 1.91, O127 1.89, O125 1.92, O121 1.93"}, "bonds_that_tie_it_to_the_surface_Å": {"Al144": [1.73, 1.85, 1.89, 1.91, 1.92, 1.93]}, "bader_charges_e": {"Al144": 2.62}, "gap_eV": {"r²SCAN+rVV10": 5.84, "HSE06-D3(BJ)": 6.89}, "band_edges_from_the_vacuum_eV": {"r²SCAN+rVV10": {"highest_filled": -8.89, "lowest_empty": -3.05}, "HSE06-D3(BJ)": {"highest_filled": -9.8, "lowest_empty": -2.9}}, "dipole_e_Å": 0.89, "positions_Å": "O121 10.51 3.51 14.92; O125 9.64 1.13 14.73; O127 12.09 1.51 14.76; F136 9.49 2.67 16.96; Al144 10.77 1.96 16.04; F149 10.54 0.27 16.77; F150 12.40 2.51 16.88"}, {"state": "the surface with 1 OiPr on its Al atom and 1 F fewer", "formula": "Al₅₆C₃H₇O₇₁F₂₇", "other_starts_relaxed_by_dft_lie_higher_by_eV": [0.17, 0.24, 0.35, 0.46, 0.47, 1.83, 1.85, 1.88, 1.91], "bonded_neighbours_Å": {"Al144": "F136 1.74, F149 1.88, O154 1.88, O127 1.90, O125 1.95, O121 1.96"}, "bonds_that_tie_it_to_the_surface_Å": {"Al144": [1.74, 1.88, 1.9, 1.95, 1.96]}, "ligands'_bonds_to_metal_atoms_Å": ["OiPr: O154–Al144 1.88, O154–Al145 1.79"], "rise_from_its_starting_place_Å": 0.03, "bader_charges_e": {"Al144": 2.61, "O154": -1.46, "sum over the ligands": -0.81}, "gap_eV": {"r²SCAN+rVV10": 6.14, "HSE06-D3(BJ)": 7.21}, "dipole_e_Å": 1.55}, {"state": "the surface with 2 OiPr on its Al atom and 2 F fewer", "formula": "Al₅₆C₆H₁₄O₇₂F₂₆", "other_starts_relaxed_by_dft_lie_higher_by_eV": [0.05, 0.27, 0.27, 3.53, 3.55, 3.55, 3.63], "bonded_neighbours_Å": {"Al144": "F149 1.75, O153 1.86, O164 1.91, O127 1.92, O125 1.95, O121 2.01"}, "bonds_that_tie_it_to_the_surface_Å": {"Al144": [1.75, 1.92, 1.95, 2.01]}, "ligands'_bonds_to_metal_atoms_Å": ["OiPr: O153–Al143 1.80, O153–Al144 1.86", "OiPr: O164–Al144 1.91, O164–Al145 1.79"], "rise_from_its_starting_place_Å": 0.07, "bader_charges_e": {"Al144": 2.61, "O153": -1.46, "O164": -1.46, "sum over the ligands": -1.65}, "gap_eV": {"r²SCAN+rVV10": 6.25, "HSE06-D3(BJ)": 7.32}, "band_edges_from_the_vacuum_eV": {"r²SCAN+rVV10": {"highest_filled": -7.55, "lowest_empty": -1.3}, "HSE06-D3(BJ)": {"highest_filled": -8.44, "lowest_empty": -1.13}}, "dipole_e_Å": 1.96, "positions_Å": "O121 10.51 3.51 14.91; O125 9.64 1.13 14.74; O127 12.09 1.52 14.76; Al143 9.91 -0.57 15.32; Al144 10.79 1.91 16.11; Al145 13.45 2.43 15.46; F149 9.46 2.67 16.95; O153 10.50 0.22 16.83; C154 11.16 -0.44 17.96; C155 10.92 -1.92 17.86; C156 10.61 0.17 19.23; H157 12.23 -0.24 17.86; H158 11.36 -2.45 18.71; H159 9.84 -2.14 17.86; H160 11.39 -2.34 16.97; H161 9.55 -0.05 19.34; H162 10.73 1.26 19.24; H163 11.14 -0.23 20.10; O164 12.42 2.48 16.93; C165 12.79 3.18 18.17; C166 14.20 3.70 17.96; C167 11.79 4.27 18.47; H168 12.79 2.42 18.95; H169 14.90 2.90 17.70; H170 14.23 4.48 17.19; H171 14.59 4.16 18.87; H172 10.79 3.87 18.62; H173 12.08 4.79 19.38; H174 11.75 5.01 17.67"}, {"state": "iPrOH", "formula": "C₃H₈O", "bonded_neighbours_Å": {"H1": "O2 0.96"}, "bader_charges_e": {"H1": 0.55, "O2": -1.11}}, {"state": "HF", "formula": "HF", "bonded_neighbours_Å": {"H1": "F2 0.92"}, "bader_charges_e": {"H1": 0.72, "F2": -0.72}}, {"state": "the surface without its Al atom and 3 F", "formula": "Al₅₅O₇₀F₂₅", "other_starts_relaxed_by_dft_lie_higher_by_eV": [0.55, 0.56, 0.66, 0.76, 0.76, 0.93], "bonded_neighbours_Å": {"O125": "Al143 1.69, Al119 1.81, Al106 1.92", "O127": "Al144 1.74, Al113 1.78, Al106 1.87", "O121": "Al141 1.74, Al117 1.78, Al106 1.86", "Al141": "F147 1.64, F134 1.88, O133 1.74, O121 1.74", "Al143": "O125 1.69, O120 1.70, O129 1.71", "F148": "Al144 1.64", "Al119": "O133 1.77, O125 1.81, O88 1.90, O101 1.94, O98 2.00, F136 1.81", "F136": "Al119 1.81, Al110 1.83"}, "gap_eV": {"r²SCAN+rVV10": 5.66, "HSE06-D3(BJ)": 6.65}, "dipole_e_Å": 0.97, "positions_Å": "Al119 8.04 1.61 13.92; O121 10.47 3.60 14.77; O125 9.54 1.13 14.81; O127 12.18 1.55 14.78; F136 6.96 0.37 14.67; Al141 8.96 3.99 15.53; Al143 9.84 -0.53 15.00; F148 13.44 2.67 17.14"}, {"state": "AlF(OiPr)₂", "formula": "AlC₆H₁₄O₂F", "bonded_neighbours_Å": {"Al1": "F2 1.64, O3 1.67, O14 1.68"}, "bader_charges_e": {"Al1": 2.56, "F2": -0.88, "O3": -1.43, "O14": -1.44}, "homo_lumo_gap_eV": {"r²SCAN+rVV10": 5.9, "HSE06-D3(BJ)": 6.69}, "positions_Å": "Al1 7.58 9.32 10.10; F2 6.39 8.90 11.15; O3 7.27 10.59 9.06; C4 8.05 11.21 8.04; C5 8.35 10.22 6.93; C6 9.31 11.81 8.62; H7 7.42 12.02 7.63; H8 8.98 9.41 7.31; H9 7.42 9.79 6.54; H10 8.88 10.70 6.11; H11 9.95 11.02 9.03; H12 9.88 12.35 7.86; H13 9.07 12.51 9.43; O14 9.03 8.48 10.06; C15 9.62 7.43 10.83; C16 9.47 7.70 12.31; C17 11.07 7.31 10.41; H18 9.10 6.49 10.58; H19 8.42 7.79 12.59; H20 9.98 8.64 12.57; H21 9.91 6.90 12.90; H22 11.61 8.23 10.65; H23 11.15 7.14 9.34; H24 11.55 6.48 10.93"}, {"state": "AlF₃", "formula": "AlF₃", "bonded_neighbours_Å": {"Al1": "F4 1.63, F3 1.63, F2 1.63"}, "bader_charges_e": {"Al1": 2.6, "F4": -0.87}}]}, "run_times": ["r²SCAN+rVV10 relaxation in our DFT code, with the learned potential PET-MAD choosing the steps, 38 runs (150 to 174 atoms): 70 to 509 s each on 16 vCPUs (AMD EPYC, AMD EPYC 9755, Intel Xeon, Intel Xeon 6975P-C).", "r²SCAN+rVV10 single point in our DFT code, with a search for lower electronic states, 37 runs (150 to 174 atoms): 54 to 248 s each on 16 vCPUs (AMD EPYC, AMD EPYC 9755, Intel Xeon, Intel Xeon 6975P-C).", "search for low forms with the learned potential PET-MAD and D3(BJ), 12 runs (150 to 174 atoms): 941 to 7,473 s each on 16 vCPUs (AMD EPYC, Intel Xeon).", "search for low forms with the learned potential PET-MAD and D3(BJ), 2 runs (154 atoms): 2,964 to 3,187 s each on 32 vCPUs (AMD EPYC, Intel Xeon).", "rev-vdW-DF2 single point in our DFT code, with a search for lower electronic states, 5 runs (150 to 174 atoms): 95 to 132 s each on 16 vCPUs (AMD EPYC 9755).", "RPBE single point in our DFT code, with a search for lower electronic states, 5 runs (150 to 174 atoms): 62 to 81 s each on 16 vCPUs (AMD EPYC 9755).", "HSE06-D3(BJ) single point in our DFT code, with a search for lower electronic states, 5 runs (150 to 174 atoms): 13 to 21 s each on one H100.", "ωB97M-V single point in our DFT code, with a search for lower electronic states, 5 runs (150 to 174 atoms): 31 to 40 s each on one H100.", "search for a molecule's low forms with the learned potential OrbMol-v2, 4 runs (2 to 24 atoms): 16 to 102 s each on 8 vCPUs (AMD EPYC).", "r²SCAN+rVV10 relaxation of a molecule in our DFT code, with the learned potential OrbMol-v2 choosing the steps, 4 runs (2 to 24 atoms): 12 to 46 s each on 16 vCPUs (AMD EPYC).", "r²SCAN+rVV10 single point of a molecule in our DFT code, with a search for lower electronic states, 3 runs (2 to 12 atoms): 29 to 40 s each on 8 vCPUs (AMD EPYC).", "rev-vdW-DF2 single point of a molecule in our DFT code, with a search for lower electronic states, 3 runs (2 to 12 atoms): 18 to 24 s each on 8 vCPUs (AMD EPYC).", "RPBE single point of a molecule in our DFT code, with a search for lower electronic states, 3 runs (2 to 12 atoms): 9 to 14 s each on 8 vCPUs (AMD EPYC).", "HSE06-D3(BJ) single point of a molecule in our DFT code, with a search for lower electronic states, 3 runs (2 to 12 atoms): 19 to 32 s each on 8 vCPUs (AMD EPYC).", "a run of our DFT code that needed more memory (12 atoms): 41 s on 8 vCPUs (AMD EPYC).", "ωB97M-V single point of a molecule in our DFT code, with a search for lower electronic states (12 atoms): 16 s on one H200.", "ωB97M-V single point of a molecule in our DFT code, with a search for lower electronic states, 2 runs (2 to 4 atoms): 63 to 66 s each on 8 vCPUs (AMD EPYC).", "r²SCAN+rVV10 single point of a molecule in our DFT code, with a search for lower electronic states (24 atoms): 78 s on 16 vCPUs (Intel Xeon).", "rev-vdW-DF2 single point of a molecule in our DFT code, with a search for lower electronic states (24 atoms): 41 s on 16 vCPUs (AMD EPYC).", "RPBE single point of a molecule in our DFT code, with a search for lower electronic states (24 atoms): 22 s on 16 vCPUs (Intel Xeon).", "HSE06-D3(BJ) single point of a molecule in our DFT code, with a search for lower electronic states (24 atoms): 72 s on 16 vCPUs (AMD EPYC).", "ωB97M-V single point of a molecule in our DFT code, with a search for lower electronic states (24 atoms): 175 s on 16 vCPUs (AMD EPYC)."]}